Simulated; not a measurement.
{"formula": "Ag2TcF7", "space_group": "C2/c", "property": "altermagnetism and spin splitting", "method": {"name": "r²SCAN", "program": "dft", "known_error": "Its classing of a given order agreed with a second analysis for all 137 antiferromagnets in our tests, so it is as sure as the calculated order and structure."}, "notes": ["The remaining notes are on the crystal's structure and ground state.", "r²SCAN can choose the wrong magnetic order, or give one to a crystal that really has none."], "caution": "The crystal's structure or ground state is in some doubt; see the notes after the results.", "structure": {"cell": {"a": 12.872, "b": 6.308, "c": 8.831, "beta": 129.48}, "sites": [["Ag", "8f", 0.189, 0.0738, 0.2741], ["Tc", "4e", 0, 0.6171, 0.25], ["F", "4e", 0, 0.9259, 0.25], ["F", "8f", 0.0892, 0.3456, 0.0251], ["F", "8f", 0.1172, 0.3698, 0.368], ["F", "8f", 0.1593, 0.3053, 0.7827]], "relaxed_in": "r²SCAN", "starting_structure": "a calculated one from the Alexandria database"}, "values": {"is_altermagnet": false, "largest_spin_moment_within_a_sphere_μB": 1.16}, "ground_state": {"method": "r²SCAN", "program": "dft", "energy_above_hull_meV_per_atom": 9, "magnetic_order": "antiferromagnetic"}, "notes_on_the_results": {"notes": ["In the calculated order, spins are opposed in all of the Tc–Tc pairs at 4.66 Å and in all at 5.25 Å. The real crystal's pattern can be another.", "It isn't an altermagnet, since an inversion takes one spin's atoms to the other's, which makes the two spins' bands the same at every k-point. None of the orders that were searched is one.", "The remaining notes are on the crystal's structure and ground state.", "Without a U, the gap in r²SCAN of a compound with moments on an open d shell can be several times too narrow."]}}